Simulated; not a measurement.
{"formula": "TbBr", "space_group": "R-3m", "property": "electric field gradients and quadrupole couplings", "method": {"name": "r²SCAN+rVV10", "program": "our DFT code", "known_error": "In our tests on 74 crystals, none a known magnet or with a U, 83 quadrupole couplings lay typically 10% from the measured ones, but small ones can be far off, and in four salts with nearly degenerate d orbitals Fe's Mössbauer splittings were mostly 1.6 to 3 times too large."}, "notes": ["The gradients are for atoms at rest. Vzz is the tensor's principal value of largest size. A coupling is the size of eQVzz/h, for the isotope's tabulated quadrupole moment Q (Stone, IAEA, INDC(NDS)-0833, 2021).", "The gradients are those of the magnetic state, whose order, uneven filling of the orbitals or slight distortion can give a site a gradient or an asymmetry that the structure's symmetry forbids. Where it makes a site's atoms differ, the largest is given. An NQR line leaves out the hyperfine field of that order, which would split it.", "In our tests on five metals of lanthanides with 4f in the core, each relaxed in both codes, our DFT code's and VASP's gradients at atoms other than the lanthanide and Pt differed by up to a quarter, and small ones and their asymmetries by more.", "Any hyperfine field from the 4f moments of Tb is left out.", "The remaining notes are on the crystal's structure and ground state.", "Tb is calculated as trivalent, with its 4f electrons held in the core, so their moment and levels are left out. Its PAW file is pslibrary's, regenerated with an added f projector that was set by agreement with VASP.", "Without a U, r²SCAN+rVV10 can turn an insulating oxide or halide with moments into a metal.", "r²SCAN+rVV10 can give a metal moments that are too large, or that the real one lacks, and can choose the wrong order."], "caution": "The crystal's structure or ground state is in some doubt; see the notes after the results.", "structure": {"cell": {"a": 3.797, "c": 29.184}, "sites": [["Tb", "6c", 0, 0, 0.1196], ["Br", "6c", 0, 0, 0.3877]], "relaxed_in": "r²SCAN+rVV10", "starting_structure": "a calculated one from the Materials Project"}, "values": {"sites": {"Tb": {"Vzz_1e21_V_per_m2": null}, "Br": {"Vzz_1e21_V_per_m2": 2.57, "asymmetry": 0.0, "Vzz_axis": "along c", "isotope": "79Br", "quadrupole_coupling_size_MHz": 19.2, "highest_NQR_line_MHz": 9.61}}}, "ground_state": {"method": "r²SCAN+rVV10", "program": "our DFT code", "energy_above_hull_meV_per_atom": 20, "magnetic_order_without_4f_moments": "ferromagnetic", "kind_of_order_is_decided_in_this_method": false}, "notes_on_the_results": {"notes": ["In 10²¹ V/m², Vzz comes out as −5.44 (asymmetry 0.00) at Tb. That isn't given as a value, since the 4f electrons are frozen as a round shell, which leaves out their own gradient.", "By Löwdin's projections, Br's p orbital along the axis of Vzz holds 1.77 electrons, and the two across it 1.78 each on average. These counts move charge from anions to cations, so they compare only between sites with like neighbours, and to about 0.03 electron. In our tests an imbalance of under 0.2 electron followed the gradient poorly.", "The remaining notes are on the crystal's structure and ground state.", "An estimate puts this formula's other structure higher. It rests on a stored DFT result in our DFT code's r²SCAN, shifted by a fit to the scale of our DFT code's r²SCAN+rVV10. Only the shift depends on a structure that a learned potential relaxed.", "The magnetic order is undecided, since the lowest states are too close to rank with confidence."]}, "run_times": {"this_property": ["Our DFT code, r²SCAN+rVV10 single point with electric field gradients, 2 runs (4 atoms, spin-polarised): 29 s (4,096 k-points) and 48 s (10,800 k-points) on 16 vCPUs (AMD EPYC).", "Our DFT code, r²SCAN+rVV10 single point (4 atoms, 2,646 k-points, spin-polarised): 22 s on 16 vCPUs (AMD EPYC).", "Together these used 26 vCPU-minutes."]}}